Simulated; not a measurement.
{"formula": "RuB2", "space_group": "P6_3/mmc", "property": "pair of antisites", "of": {"defect": "B and Ru on each other's sites", "charge": 0}, "method": {"name": "r²SCAN supercell, relaxed in a fixed cell", "program": "dft", "known_error": "It wasn't checked against measurement; in our tests larger cells changed it by up to 0.52 eV, and may change it by more where the two atoms aren't neighbours or leave their sites."}, "notes": ["Two nearby atoms of unlike elements, from among B and Ru, were exchanged in a supercell of 72 atoms that repeats every 9.3 Å, and all atoms were relaxed in the fixed cell."], "values": {"energy_to_exchange_two_nearby_atoms_eV": 4.69}, "structure": {"cell": {"a": 2.913, "c": 7.24}, "sites": [["Ru", "2c", "1/3", "2/3", 0.25], ["B", "4f", "1/3", "2/3", 0.5528]], "relaxed_in": "r²SCAN", "starting_structure": "a calculated one from the Alexandria database"}, "ground_state": {"method": "r²SCAN", "program": "dft", "energy_above_hull_meV_per_atom": 16, "magnetic_order": "none"}, "notes_on_the_results": {"notes": ["The cheapest pair that stays exchanged is B–Ru (2.19 Å), whose exchange takes 4.69 eV.", "The mean distance to the atoms that were nearest to each site goes from 1.85 to 1.96 Å with Ru on B's site (3 B) and from 2.20 to 2.21 Å with B on Ru's site (1 Ru and 7 B, which end at 1.55 to 2.85 Å). Those atoms are each site's nearest before the swap, and needn't be so afterwards. The distances that shorten by 0.4 Å or more, to under 3.6 Å, are 1 B–B from 2.19 to 1.55 Å, 3 B–Ru from 3.99 to 3.35 Å and 3 B–Ru from 3.99 to 3.46 Å. In all, 1 B and 1 Ru move by 0.6 to 0.7 Å.", "A learned potential (PET-OMat) gave DFT its first guess, and found no other low minimum by pushing the atoms around this pair, leaving aside any in which it goes back. B–Ru (2.21 Å) doesn't count, since on relaxing one of the two atoms goes back to its own site. But the exchange of B–Ru (2.21 Å) then leaves another defect, with an atom of B 1.8 Å from the nearest B site. That takes only about 3.6 eV, on the relaxation's k-points and with no further check, so the crystal may disorder more easily than its swap suggests.", "The remaining notes are on the crystal's structure and ground state.", "The crystal lies 16 meV per atom above another structure of this formula, a measured one (COD 1510818) in space group Pmmn."]}, "run_times": {"this_property": ["The learned potential PET-OMat, relaxations of a supercell with an antisite pair (72 atoms, 2 defect positions): 39 s on 16 vCPUs (AMD EPYC).", "r²SCAN relaxation in a fixed cell, 3 runs (72 atoms, 3×3×3 k-mesh): from 20 s (5 steps) to 99 s (15 steps) on 16 vCPUs, summing to 2.3 min.", "r²SCAN single point, 6 runs: from 20 s (6 atoms, 3,840 k-points) to 76 s (72 atoms, 3×3×3 k-mesh, spin-polarised) on 16 vCPUs, summing to 4.8 min.", "r²SCAN single point (6 atoms, 324 k-points): 4 s on 4 vCPUs (AMD EPYC).", "Together these used 2.1 vCPU-hours.", "Its runs, timed or not, include those on the perfect crystal."]}}